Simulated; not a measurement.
{"formula": "GdNpO5", "space_group": "C2/c", "property": "relaxed structure and formation energy", "method": {"name": "r²SCAN", "program": "dft", "known_error": "On compounds of Pa to Cm in our tests, with or without rVV10, it missed over 50 measured formation enthalpies by 0.07 to 0.08 eV per atom and 147 volumes by 2.2% on average."}, "notes": ["A learned potential took the relaxation's first steps, and DFT finished it. No distortion of lower symmetry was looked for, except any that an order of spins or orbitals brings, so the crystal may be unstable against one.", "The values with spin–orbit coupling rest on a further run, with no atom moved and the spins started along c. All the others leave it out. With Pa to Cm we haven't tested the coupling's effect on the formation energy against measurement, and it can differ much between functionals and between programs.", "The hull is built from a list of measured and predicted phases of these elements, in the same method. Most of those were relaxed by a learned potential and then loosely by DFT, which in a few left the potential's cell as it was.", "In our tests the cohesive energies of Th to Cm missed by up to 1 eV per atom.", "A label such as O1 counts that element's sites, in the structure's order.", "Our list of phases has no other structure of this formula, so none was compared.", "Neptunium has no stable isotope, so this crystal is radioactive.", "The gap in r²SCAN is typically 20 to 30% too narrow, by our tests.", "With spin–orbit coupling a gap in r²SCAN is usually too narrow, so it needn't be nearer the real one than the gap without.", "r²SCAN can choose the wrong magnetic order, or give one to a crystal that really has none."], "caution": "Some of these results are doubtful; see the notes after them.", "values": {"formation_energy_eV_per_atom": -3.076, "energy_above_hull_meV_per_atom": 27, "cohesive_energy_eV_per_atom": 6.3, "band_gap_eV": 1.33, "gap_is_direct": true, "least_direct_gap_eV": 1.33, "density_g_per_cm3": 7.13, "volume_Å3_per_atom": 15.78, "magnetic_order": "antiferromagnetic", "kind_of_order_is_decided_in_this_method": false, "net_moment_μB_per_formula_unit": 0.0, "formation_energy_with_spin_orbit_eV_per_atom": -3.13, "band_gap_with_spin_orbit_eV": 1.0, "dimensions_of_bonding": 3, "is_polar": false, "nearest_neighbours_Å": {"Np–O": 1.88, "Gd–O": 2.28}, "neighbours": {"Gd": "7 O at 2.28 to 2.56 Å [distorted GdO₇ pentagonal bipyramid]", "Np": "6 O (2 at 1.88, 2 at 1.99 and 2 at 2.15 Å) [NpO₆ octahedron, uneven bonds, angles 80 to 100°]", "O1": "2 Np at 2.15 Å and 1 Gd at 2.28 Å", "O2": "1 Np at 1.99 Å and 2 Gd at 2.34 and 2.56 Å", "O3": "1 Np at 1.88 Å and 1 Gd at 2.29 Å"}, "shortest_distances_of_other_pairs_Å": {"Gd–Np": 3.61}, "lowest_mixture_of_other_formulas": [{"formula": "Gd2NpO6", "space_group": "C2/c", "share_of_atoms": 0.643, "formation_energy_eV_per_atom": -3.504, "structure_is_by_analogy": true}, {"formula": "NpO3", "space_group": "I4/mcm", "share_of_atoms": 0.286, "formation_energy_eV_per_atom": -2.971, "structure_is_by_analogy": true}, {"formula": "O2", "space_group": "C2/m", "share_of_atoms": 0.071, "formation_energy_eV_per_atom": -0.028, "structure_is_from": "the Materials Project"}], "energy_above_that_mixture_meV_per_atom": 27}, "structure": {"cell": {"a": 9.261, "b": 6.553, "c": 8.099, "beta": 115.95}, "sites": [["Gd", "4e", 0, 0.4568, 0.25], ["Np", "4a", 0, 0, 0], ["O", "4e", 0, 0.1086, 0.25], ["O", "8f", 0.0071, 0.2994, 0.9639], ["O", "8f", 0.2259, 0.0119, 0.6162]], "relaxed_in": "r²SCAN", "before_relaxation": {"source": "a guess, made by putting other elements into another crystal's structure, and relaxing or resizing it with learned potentials", "space_group": "C2/c", "cell": {"a": 9.261, "b": 6.553, "c": 8.079, "beta": 115.81}, "sites": [["Gd", "4e", 0, 0.4577, 0.25], ["Np", "4a", 0, 0, 0], ["O", "4e", 0, 0.1066, 0.25], ["O", "8f", 0.0088, 0.2993, 0.9658], ["O", "8f", 0.2263, 0.0143, 0.6184]]}}, "notes_on_the_results": {"notes": ["The lowest orders that were compared lie within 1 meV per magnetic atom of each other, so in this method the crystal would order only below about 10 K, if at all, unless other pairs of spins couple more strongly.", "Through its 7 O, Gd shares edges with 2 Gd and 2 Np, and corners with 4 Np. Through its 6 O, Np shares edges with 2 Gd, and corners with 4 Gd and 2 Np (Np–O–Np 141°).", "The formation energy is relative to ferromagnetic hcp Gd, α-Np and O₂ molecules.", "The relaxed crystal is itself among the listed phases, one built by analogy with a form of NdNpO₅.", "The magnetic order is undecided, since the lowest states are too close to rank with confidence.", "The band gap is direct, at a point near k = (0.35, 0, 0.02). The conduction bands are as low at Γ, to within 0.01 eV. Here k is in the reciprocal axes of the conventional cell."]}, "run_times": {"relaxation_and_ground_state": ["The learned potential PET-OMat, first guess at the structure, which DFT may not use (14 atoms): 9 s on 4 vCPUs (AMD EPYC).", "r²SCAN single point, 6 runs (14 atoms, spin-polarised): from 49 s to 72 s (both of those: 48 k-points, light settings) on 4 vCPUs (Intel Xeon), summing to 6.2 min.", "r²SCAN single point, 11 runs (spin-polarised): from 19 s (28 atoms, 24 k-points, light settings) to 96 s (14 atoms, 189 k-points) on 16 vCPUs (Intel Xeon), summing to 8.6 min.", "r²SCAN relaxation (14 atoms, 48 k-points, spin-polarised, 7 steps): 73 s on 16 vCPUs (Intel Xeon).", "r²SCAN single point with band energies, 3 runs (14 atoms, 189 k-points, spin-polarised): from 78 s (bands at 30 k-points) to 2.5 min (bands at 105 k-points) on 16 vCPUs (Intel Xeon), summing to 5.3 min.", "r²SCAN single point with band energies (14 atoms, 32 k-points, bands at 11 k-points, spin-polarised): 1.7 min on 4 vCPUs (Intel Xeon).", "r²SCAN+SOC single point with band energies, 2 runs (14 atoms, 32 k-points): 2.1 min (bands at 11 k-points) and 11 min (with a search for the band edges over many further k-points) on 16 vCPUs (Intel Xeon).", "Together these used 8.0 vCPU-hours."]}}